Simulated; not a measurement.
{"formula": "Mg2ZnMoO6", "space_group": "R3", "property": "Seebeck coefficient against doping and temperature", "of": {"carriers": "electrons"}, "method": {"name": "Boltzmann equation at a constant relaxation time, on r²SCAN's bands with spin–orbit coupling", "program": "The DFT code and BoltzTraP2 26.3.1", "known_error": "In our only tests with gaps over 1 eV in r²SCAN, on three oxides and TiCoSb, whose gaps reach 2.2 eV, it fell short of all 14 measured coefficients, typically by a third."}, "notes": ["BoltzTraP2 interpolated the bands from 189 k-points that symmetry leaves distinct, and misses further points near the edges by about 1 meV.", "Each mass is that of one parabolic band with as many electrons and the same conductivity or Seebeck coefficient.", "The values without an axis are for grains of all orientations side by side.", "While one sign of carrier conducts, the coefficient depends on how the relaxation time changes with energy, and not on its length. The second set of values has scattering in proportion to the density of states, which in doped crystals missed measurements by more, nearly always falling short, and sometimes had the wrong sign.", "Doping only moves the Fermi level in the static crystal's bands, which is crude at 10²¹ per cm³. Phonon drag and polarons are left out, and whether the crystal can be so doped or so heated isn't calculated.", "The remaining notes are on the crystal's structure and ground state.", "The gap in r²SCAN is typically 20 to 30% too narrow, by our tests."], "caution": "Some of these results are doubtful; see the notes after them.", "values": {"net_doping_per_cm3": [1e+18, 1e+19, 1e+20, 1e+21], "seebeck_coefficient_microvolt_per_K": {"300 K": [-756, -558, -362, -178], "600 K": [-817, -619, -420, -222], "900 K": [-840, -641, -442, -242]}, "seebeck_coefficient_with_scattering_by_density_of_states_microvolt_per_K": {"300 K": [-642, -444, -254, -103], "600 K": [-759, -561, -363, -173], "900 K": [-804, -606, -408, -211]}, "seebeck_coefficient_by_axis_microvolt_per_K": {"a": {"300 K": [-756, -558, -362, -178], "600 K": [-817, -618, -420, -221], "900 K": [-838, -640, -441, -241]}, "c": {"300 K": [-745, -547, -352, -173], "600 K": [-824, -626, -428, -232], "900 K": [-858, -659, -461, -262]}}, "conductivity_over_relaxation_time_1e18_per_ohm_m_s": {"300 K": [0.01, 0.1, 1.0, 9.3], "600 K": [0.0067, 0.067, 0.66, 6.2], "900 K": [0.0046, 0.046, 0.46, 4.3]}, "conductivity_over_relaxation_time_by_axis_1e18_per_ohm_m_s": {"a": {"300 K": [0.015, 0.15, 1.4, 13], "600 K": [0.0094, 0.094, 0.94, 8.7], "900 K": [0.0065, 0.065, 0.65, 6.1]}, "c": {"300 K": [0.0018, 0.018, 0.17, 1.5], "600 K": [0.0011, 0.011, 0.11, 1.0], "900 K": [0.00083, 0.0083, 0.082, 0.78]}}, "fermi_level_above_the_conduction_band_bottom_eV": {"300 K": [-0.15, -0.09, -0.03, 0.04], "600 K": [-0.38, -0.26, -0.14, -0.02], "900 K": [-0.63, -0.45, -0.27, -0.09]}, "conductivity_mass_in_electron_masses": {"300 K": [2.7, 2.7, 2.8, 3.0], "600 K": [4.2, 4.2, 4.3, 4.6], "900 K": [6.1, 6.1, 6.1, 6.5]}, "seebeck_mass_in_electron_masses": {"300 K": [7.6, 7.6, 7.7, 7.9], "600 K": [6.1, 6.1, 6.1, 5.8], "900 K": [4.9, 4.9, 4.8, 4.6]}, "highest_power_factor_over_relaxation_time_1e10_W_per_m_K2_s": {"300 K": 29, "600 K": 30, "900 K": 25}, "doping_at_that_power_factor_per_cm3": {"300 K": 1e+21, "600 K": 1e+21, "900 K": 1e+21}, "seebeck_coefficient_at_that_power_factor_microvolt_per_K": {"300 K": -178, "600 K": -222, "900 K": -242}, "gap_of_these_bands_eV": 2.61}, "structure": {"cell": {"a": 5.165, "c": 14.15}, "sites": [["Mg", "3a", 0, 0, 0], ["Mg", "3a", 0, 0, 0.4951], ["Zn", "3a", 0, 0, 0.7503], ["Mo", "3a", 0, 0, 0.2918], ["O", "9b", 0.021, 0.3426, 0.9049], ["O", "9b", 0.0477, 0.6746, 0.0602]], "relaxed_in": "r²SCAN", "starting_structure": "a calculated one from the Alexandria database"}, "ground_state": {"method": "r²SCAN", "program": "dft", "energy_above_hull_meV_per_atom": 47, "magnetic_order": "none"}, "notes_on_the_results": {"notes": ["The bands have a gap of 2.61 eV, against a gap of 2.62 eV without spin–orbit coupling.", "Within 0.3 eV of their bottom, the conduction bands have minima at the zone-boundary point k = (0, 0, 1.5) (one valley), at the zone-boundary point k = (0, 0.5, 1) (3 valleys, 0.02 eV higher) and at a point near k = (0.58, −0.29, 0.83) (2 valleys, in one spin–orbit branch, 0.29 eV higher). Here k is in the reciprocal axes of the conventional cell. Valleys with a barrier of under 15 meV between them count as one. Where the coupling parts the spins, a valley that is named for a point may lie beside it.", "The highest power factor is sought among the dopings of 10¹⁷ to 10²¹ per cm³ that give the coefficient the carriers' own sign, and leave the Fermi level within 0.5 eV of the gap. At 300, 600 and 900 K it is still rising at one of those limits."]}, "run_times": {"this_property": ["r²SCAN+SOC single point with band energies, 2 runs (10 atoms, 98 k-points): 17 s (bands at 60 k-points) and 26 s (bands at 158 k-points) on 16 vCPUs (Intel Xeon).", "r²SCAN+SOC single point with band energies (10 atoms, 98 k-points, bands at 3 k-points): 20 s on 4 vCPUs (Intel Xeon).", "BoltzTraP2, band interpolation and Boltzmann transport (10 atoms, 14 bands, 189 irreducible k-points): 12 s on 4 vCPUs (Intel Xeon).", "BoltzTraP2, band interpolation and search for valleys (10 atoms, 14 bands, 189 irreducible k-points): 4 s on 4 vCPUs (Intel Xeon).", "Together these used 14 vCPU-minutes."]}}